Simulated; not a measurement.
{"formula": "SnSb2Te4", "space_group": "Cmcm", "property": "Bader charges", "method": {"name": "r²SCAN+rVV10, with Bader's analysis of the density", "program": "our DFT code", "known_error": "In our tests on over 100 crystals, our DFT code's and VASP's mean charges of an element differed by 0.01 e in the median, and by about 0.3 e at most, in perchlorates, where our DFT code's match a calculation with all the electrons."}, "notes": ["Sites are numbered by element in the order of the structure's list, and are given only where an element's atoms differ by 0.05 e or more.", "A Bader charge is not an oxidation state: in a salt it's usually smaller, and in an alloy it also counts how the atoms share the space.", "Our own script averages the atoms' charges, and gives any maximum of the density on a bond between two like atoms of a non-metal or metalloid to those atoms.", "Electrons between the atoms, as in an electride, count as an atom's unless the density has a maximum there.", "The values leave out spin–orbit coupling."], "caution": "The crystal's structure or ground state is in some doubt; see the notes after the results.", "values": {"mean_charges_e": {"Sn": 0.7, "Sb": 0.63, "Te": -0.49}, "charges_of_unlike_sites_e": {"Te1": -0.53, "Te2": -0.56, "Te3": -0.43}, "mean_basin_volumes_Å3": {"Sn": 28.1, "Sb": 25.1, "Te": 38.0}}, "structure": {"cell": {"a": 4.312, "b": 14.291, "c": 14.945}, "sites": [["Sn", "4c", 0, 0.0838, 0.25], ["Sb", "8f", 0, 0.3579, 0.0585], ["Te", "4a", 0, 0, 0], ["Te", "4c", 0, 0.4431, 0.25], ["Te", "8f", 0, 0.2744, 0.6232]], "relaxed_in": "r²SCAN+rVV10", "starting_structure": "a calculated one from the Alexandria database"}, "ground_state": {"method": "r²SCAN+rVV10", "program": "our DFT code", "energy_above_hull_meV_per_atom": 57, "magnetic_order": "none"}, "notes_on_the_results": {"notes": ["The remaining notes are on the crystal's structure and ground state.", "Another structure of this formula, one from the Materials Project in space group R-3m, lies 56 meV per atom below the crystal.", "The ground state's bands, in r²SCAN+rVV10, touch or overlap only slightly, and that functional can close a real gap."]}, "run_times": {"this_property": ["Our DFT code, r²SCAN+rVV10 single point with Bader charges (14 atoms, 96 k-points): 19 s on 16 vCPUs (Intel Xeon)."]}}